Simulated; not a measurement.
{"formula": "KCrUO6", "space_group": "P2_1/c", "property": "electric field gradients and quadrupole couplings", "method": {"name": "r²SCAN+U (U = 1 eV on Cr and 1 eV on uranium)", "program": "dft", "known_error": "In our tests on 74 crystals, none a known magnet or with a U, 83 quadrupole couplings lay typically 10% from the measured ones, but small ones can be far off, and in four salts with nearly degenerate d orbitals Fe's Mössbauer splittings were mostly 1.6 to 3 times too large."}, "notes": ["The gradients are for atoms at rest. Vzz is the tensor's principal value of largest size. A coupling is the size of eQVzz/h, for the isotope's tabulated quadrupole moment Q (Stone, IAEA, INDC(NDS)-0833, 2021). A site's number counts its element's sites in the structure's order.", "Spin–orbit coupling is left out, which can move the gradients at and beside U. In our tests it moved some heavy elements' by next to nothing, and Bi's in Bi₂Se₃ by over half.", "The gradients are those of the magnetic state, whose order, uneven filling of the orbitals or slight distortion can give a site a gradient or an asymmetry that the structure's symmetry forbids. Where it makes a site's atoms differ, the largest is given. An NQR line leaves out the hyperfine field of that order, which would split it.", "The remaining notes are on the crystal's structure and ground state.", "In our tests on oxides, the gap in r²SCAN with a U missed measured ones by 0.5 eV on average, and was about as often too wide as too narrow.", "With spin–orbit coupling a gap in r²SCAN+U is usually too narrow, so it needn't be nearer the real one than the gap without.", "r²SCAN+U can choose the wrong magnetic order, or give one to a crystal that really has none."], "caution": "The crystal's structure or ground state is in some doubt; see the notes after the results.", "structure": {"cell": {"a": 6.632, "b": 8.313, "c": 10.479, "beta": 103.58}, "sites": [["K", "4e", 0.037, 0.2235, 0.3438], ["Cr", "4e", 0.378, 0.642, 0.9478], ["U", "4e", 0.4852, 0.0207, 0.1776], ["O", "4e", 0.1403, 0.6295, 0.9461], ["O", "4e", 0.2117, 0.0667, 0.1292], ["O", "4e", 0.2412, 0.0251, 0.768], ["O", "4e", 0.4078, 0.709, 0.7876], ["O", "4e", 0.4543, 0.0624, 0.3968], ["O", "4e", 0.4658, 0.6587, 0.5074]], "relaxed_in": "r²SCAN+U (U = 1 eV on Cr and 1 eV on uranium)", "starting_structure": "a measured one from the Crystallography Open Database"}, "values": {"sites": {"K": {"Vzz_1e21_V_per_m2": -1.77, "asymmetry": 0.3, "Vzz_axis": "towards a neighbouring O", "isotope": "39K", "quadrupole_coupling_size_MHz": 2.58, "highest_NQR_line_MHz": 1.31}, "Cr": {"Vzz_1e21_V_per_m2": 10.5, "asymmetry": 0.09, "isotope": "53Cr", "quadrupole_coupling_size_MHz": 37.9, "highest_NQR_line_MHz": 19.0}, "U": {"Vzz_1e21_V_per_m2": null}, "O1": {"Vzz_1e21_V_per_m2": 1.1, "asymmetry": 0.58, "isotope": "17O", "quadrupole_coupling_size_MHz": 0.68, "highest_NQR_line_MHz": 0.193}, "O2": {"Vzz_1e21_V_per_m2": 1.75, "asymmetry": 0.05, "isotope": "17O", "quadrupole_coupling_size_MHz": 1.08, "highest_NQR_line_MHz": 0.324}, "O3": {"Vzz_1e21_V_per_m2": 1.78, "asymmetry": 0.15, "isotope": "17O", "quadrupole_coupling_size_MHz": 1.1, "highest_NQR_line_MHz": 0.329}, "O4": {"Vzz_1e21_V_per_m2": 5.41, "asymmetry": 0.2, "isotope": "17O", "quadrupole_coupling_size_MHz": 3.35, "highest_NQR_line_MHz": 0.997}, "O5": {"Vzz_1e21_V_per_m2": -4.31, "asymmetry": 0.74, "isotope": "17O", "quadrupole_coupling_size_MHz": 2.67, "highest_NQR_line_MHz": 0.737}, "O6": {"Vzz_1e21_V_per_m2": 5.65, "asymmetry": 0.51, "isotope": "17O", "quadrupole_coupling_size_MHz": 3.5, "highest_NQR_line_MHz": 1.0}}}, "ground_state": {"method": "r²SCAN+U", "program": "dft", "energy_above_hull_meV_per_atom": 0, "magnetic_order": "antiferromagnetic"}, "notes_on_the_results": {"notes": ["In 10²¹ V/m², Vzz comes out as +87.3 (asymmetry 0.18) at U. That isn't given as a value, since the f shell may be partly filled, and this calculation can't be relied on for which of its orbitals are filled.", "The remaining notes are on the crystal's structure and ground state.", "The electrons with a U may settle in several states, and this is the lowest that a search found in this cell.", "The ground state's band edges weren't searched for again with spin–orbit coupling, so its gap with that may be too wide."]}, "run_times": {"this_property": ["r²SCAN+U single point with electric field gradients (36 atoms, 72 k-points, spin-polarised): 90 s on 16 vCPUs (AMD EPYC)."]}}